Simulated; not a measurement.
{"formula": "HfZrTiIn", "space_group": "P4/nmm", "property": "altermagnetism and spin splitting", "method": {"name": "r²SCAN", "program": "dft", "known_error": "Its classing of a given order agreed with a second analysis for all 137 antiferromagnets in our tests, so it is as sure as the calculated order and structure."}, "notes": ["In the calculated order, spins are opposed in half of the Ti–Ti pairs at 3.02 Å and in half at 4.27 Å. The real crystal's pattern can be another.", "The values leave out spin–orbit coupling."], "caution": "The crystal's structure or ground state is in some doubt; see the notes after the results.", "structure": {"origin_choice": 2, "cell": {"a": 4.267, "c": 9.195}, "sites": [["Hf", "2a", 0.75, 0.25, 0], ["Zr", "2c", 0.25, 0.25, 0.2565], ["Ti", "2b", 0.75, 0.25, 0.5], ["In", "2c", 0.25, 0.25, 0.7379]], "relaxed_in": "r²SCAN", "starting_structure": "a calculated one from the Alexandria database"}, "values": {"is_altermagnet": false, "largest_spin_moment_within_a_sphere_μB": 0.53}, "ground_state": {"method": "r²SCAN", "program": "dft", "energy_above_hull_meV_per_atom": 52, "magnetic_order": "antiferromagnetic"}, "notes_on_the_results": {"notes": ["It isn't an altermagnet, since a translation takes one spin's atoms to the other's, which makes the two spins' bands the same at every k-point. None of the orders that were searched is one.", "The remaining notes are on the crystal's structure and ground state.", "DFT often gives a metal weak moments that the real one lacks, so this one's may not be real.", "In its magnetic order, a distortion strains the crystal by up to 0.3% and shifts atoms by up to 0.01 Å, which is averaged out in the structure that is given."]}}